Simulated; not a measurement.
{"step": "AlH3Br* + TaBr4* → TaHBr4* + AlH2Br*", "face": "Al₃Ta(110)", "about": "Part of a network of reactions for the thermal atomic layer deposition of Al3Ta on itself. The slab was cut from the crystal at rev-vdW-DF2's lattice (a = 3.846, c = 8.550 Å), and is 8.1 Å thick, with its lowest 57% of atoms held and Al outermost. In rev-vdW-DF2 it had the lowest surface energy of 23 endings of 9 low-index faces that aren't polar, each in its smallest cell, at chemical potentials midway between those of the film's equilibria with its two neighbouring solids. In rev-vdW-DF2's tests of this slab with Cl, CO and an adatom, a finer k-mesh than the energies' moved an energy of adsorption by up to 0.01 eV (0.7%), a wider cell (where the site was the same) by 0.01 eV (0.6%), and more held layers by 0.04 eV (2.3%), where the percentages are of those energies' mean size.", "method": "Plane-wave PAW DFT in our DFT code. rev-vdW-DF2 made the structures and vibrations, from starts that learned potentials proposed, and r²SCAN+rVV10, optB88-vdW and RPBE are single points on those structures. optB88-vdW is close kin to rev-vdW-DF2, so their agreement shows little, and RPBE has no dispersion, so it binds large fragments too weakly. A star marks what is adsorbed. Each fragment is alone in its cell on a clean face, where a film that grows is crowded and rough. Energies are electronic, with no zero-point energy unless they say so. The slab is Al66Ta18, with its lowest 48 atoms held, in a cell of 1.40 nm² by 25 Å, with a dipole correction. Its k-mesh is 2×2 shifted for structures and 3×3 for energies, which are extrapolated from a Gaussian smearing of 0.2 eV. Each energy had a search for lower electronic states. rev-vdW-DF2's also tested for a magnet, and the other methods have spin only where it found one. Wavenumbers are with the slab held still, so by the reduced mass the stretch of a bond to one of its atoms is too low, by up to about half where that atom is much the lighter. Reactants and products are each at their lowest found, and apart, from runs that aren't among those timed here. Atoms count as bonded within 1.22 times the sum of their covalent radii plus 0.1 Å, and hollows of different stacking aren't told apart.", "search": "The learned potential PET-MAD began 18 scans and 40 guesses with the bonds half made, and refined the lowest, which it also tried at 24 other places. Another learned potential climbed from 32 copies of the lowest tops. DFT tried 3 of the lowest paths, and a lower one may exist. Moves between sites and conformers are taken to be faster than the step. One calculator jumped between all these structures, which is the likely cause of any warning on its trajectory's energy.", "known_errors": ["Against 15 barriers of small molecules on Ru, Rh, Ir and NiAl, derived from measurements (three are those of functionals that match molecular beams, one of them RPBE), the mean absolute error was 0.41 eV (46% of the mean size) in rev-vdW-DF2, 0.50 (55%) in r²SCAN+rVV10, 0.35 (39%) in optB88-vdW and 0.16 (18%) in RPBE. On average rev-vdW-DF2 put the 7 from the gas 0.56 eV (77%) too low, the 5 splittings on the surface 0.29 eV (31%) too low and the 3 recombinations 0.28 eV (22%) too high. In rev-vdW-DF2, 29 differences between them of over 0.2 eV (0.87 on average) were 58% off, and 86% had the right sign. So rev-vdW-DF2 missed our pass mark (0.2 eV and 25%, with differences under 50% off and 85% right in sign). RPBE met it. Trends between faces are barely tested. No measured case had a halogen, a precursor or a large ligand, or was on Mo or a silicide.", "In all 26 whole reactions that were checked against tabulated enthalpies (of metal halides, carbonyls and RuO₄), all four methods put the way from the gaseous precursor to the film too far uphill, by a mean 1.6 to 1.9 eV a molecule (47% to 57% of the mean size). Their spread doesn't show this error, and how it's shared among the steps is unknown.", "A random 162 steps were searched again on PET-MAD alone, about three times as hard and from another seed. In rev-vdW-DF2 its top was over 0.1 eV lower (about 14% of a typical barrier) in 24, and that much higher in 11. Only 10 of the lower ones were converged saddles that lead to the products, and those were at most 0.5 eV lower.", "As a test of the program alone, VASP made r²SCAN+rVV10 single points on the same structures for 1099 steps of smaller fragments without spin. Its barriers differed from our DFT code's by a mean 0.004 eV (0.6% of their mean size), and by at most 0.03."], "outcome": "The top is a saddle that was converged on DFT's forces, with a negative curvature along its mode. DFT relaxations from its two sides gave the structures before and after it. Those could stop at 0.05 eV/Å, so either may be a shelf and no true minimum.", "top_above_the_reactants_eV": {"rev-vdW-DF2": 0.99, "r²SCAN+rVV10": 1.06, "optB88-vdW": 0.96, "RPBE": 1.06, "range": "0.10 eV, 10% of their mean size (0.10 eV without RPBE)"}, "reaction_energy_eV": {"rev-vdW-DF2": 0.12, "r²SCAN+rVV10": 0.08, "optB88-vdW": 0.09, "RPBE": -0.01, "range": "0.13 eV, of values near zero (0.04 eV without RPBE)", "signs": "too near zero to tell"}, "rates": {"about": "By transition-state theory, at kT/h over the highest in free energy of the top and the two sides, with no tunnelling, diffusion or count of equivalent paths. Where two fragments meet, a constant is per site, and is to be multiplied by both coverages. The adsorbate's atoms vibrate harmonically on a rigid slab, with imaginary modes and those under 50 cm⁻¹ raised to that, which understates the entropy of what is loosely bound.", "°C": [200, 300, 400], "forward": {"rev-vdW-DF2_zero_point_change_to_the_top_eV": -0.04, "rev-vdW-DF2_prefactor_over_the_top_at_300_°C_per_s": "1.2e+13", "log10_rate_constant_per_s": {"rev-vdW-DF2": [2.9, 4.7, 6.0], "r²SCAN+rVV10": [2.2, 4.1, 5.5], "optB88-vdW": [3.2, 5.0, 6.2], "RPBE": [2.2, 4.1, 5.5], "range": [1.0, 0.9, 0.7], "range_without_RPBE": [1.0, 0.9, 0.7]}}, "backward": {"rev-vdW-DF2_zero_point_change_to_the_top_eV": -0.1, "rev-vdW-DF2_prefactor_over_the_top_at_300_°C_per_s": "6.3e+12", "log10_rate_constant_per_s": {"rev-vdW-DF2": [4.5, 6.0, 7.1], "r²SCAN+rVV10": [3.3, 5.1, 6.3], "optB88-vdW": [4.5, 6.0, 7.1], "RPBE": [2.4, 4.3, 5.6], "range": [2.1, 1.7, 1.5], "range_without_RPBE": [1.2, 0.9, 0.8]}}}, "in_rev-vdW-DF2": {"apart": {"AlH3Br*": "Al to 4 Al and 1 Ta; Br to 1 Al; H to 1 Al (×3)", "TaBr4*": "Ta to 4 Al and 1 Ta; Br to 1 Al (×4)", "AlH2Br*": "Al to 2 Al and 1 Ta; H to 1 Al (×2)", "TaHBr4*": "Ta to 4 Al and 1 Ta; Br to 2 Al; Br to 1 Al (×2); H to 1 Al"}, "along_the_path": {"before": {"eV_against_the_top_on_the_structures_mesh": -0.09, "parting_Al1–H5_Å": 1.79, "forming_H5–Ta6_Å": 3.55, "bonded": "Al to 4 Al and 1 Ta; Br to 1 Al (×4); H to 1 Al (×3); Ta to 5 Al and 1 Ta"}, "top": {"eV_against_the_top_on_the_structures_mesh": 0.0, "parting_Al1–H5_Å": 2.25, "forming_H5–Ta6_Å": 3.02, "bonded": "Al to 4 Al and 1 Ta; Br to 1 Al (×3); H to 1 Al (×3); Ta to 4 Al and 1 Ta; Br to 2 Al"}, "after": {"eV_against_the_top_on_the_structures_mesh": -0.76, "parting_Al1–H5_Å": 3.43, "forming_H5–Ta6_Å": 1.85, "bonded": "Al to 4 Al and 1 Ta; Br to 1 Al (×3); H to 1 Al (×3); Ta to 4 Al and 1 Ta; Br to 2 Al"}}, "at_the_top": {"bonds_to_the_slab_Å": {"Al1–Al(s)": [2.68, 2.74, 2.88, 2.99], "Al1–Ta(s)": [2.69], "Br2–Al(s)": [2.75], "H3–Al(s)": [1.88], "H4–Al(s)": [1.77], "H5–Al(s)": [1.65], "Ta6–Al(s)": [2.7, 3.05, 3.06, 3.38], "Ta6–Ta(s)": [2.89], "Br7–Al(s)": [2.53], "Br8–Al(s)": [2.58, 2.96], "Br9–Al(s)": [2.5]}, "own_bonds_Å": {"Al1–Br2": 2.42, "Al1–H3": 1.73, "Al1–H4": 1.82, "Ta6–Br7": 2.66, "Ta6–Br8": 2.81, "Ta6–Br9": 2.74, "Ta6–Br10": 2.52}, "bader_charge_e": -2.98, "bader_charges_e": {"Al1": 1.69, "Br2": -0.77, "Ta6": 0.93, "Br7": -0.65, "Br8": -0.67, "Br9": -0.68, "Br10": -0.5}, "work_function_eV": {"clean": 4.01, "with_it": 4.93}, "d_band_centre_of_the_bonded_atoms_when_clean_eV": 0.47, "largest_move_of_a_slab_atom_Å": 0.24, "wavenumbers_cm-1": "245i 32 37 46 48 56 65 74 89 96 101 108 117 127 129 141 157 174 208 239 295 335 451 590 700 811 1040 1225 1316 1627", "structure_Å": "Al1 0.00 0.00 1.34; Br2 -1.68 -1.17 2.64; H3 1.07 1.28 1.80; H4 1.15 -1.36 1.72; H5 -1.28 1.82 1.68; Ta6 -3.44 3.92 1.63; Br7 -4.64 6.10 2.57; Br8 -6.01 2.98 2.26; Br9 -1.20 5.31 2.40; Br10 -2.95 2.77 3.82; Ta(s) -0.22 -0.07 -1.34; Al(s) 1.18 -2.16 0.13; Al(s) -1.60 2.04 0.08; Al(s) -1.61 -2.18 0.07; Al(s) 1.20 2.04 0.08; Ta(s) -2.96 4.20 -1.20; Al(s) -4.32 6.39 0.08; Al(s) -4.30 1.86 0.12; Al(s) -1.56 6.29 0.13; Al(s) -7.01 2.06 0.06"}}, "run_times": ["a search for a fragment's poses with the learned potential PET-MAD (89 atoms): 258 s on 16 vCPUs (AMD EPYC).", "a search for a step's saddles with the learned potential PET-MAD (94 atoms): 1,309 s on 16 vCPUs (AMD EPYC).", "rev-vdW-DF2 search for a saddle and its ends in our DFT code, with the learned potential PET-MAD choosing the steps, 2 runs (94 atoms): 832 to 862 s each on 16 vCPUs (Intel Xeon).", "rev-vdW-DF2 relaxation of a slab in our DFT code (84 atoms): 35 s on 16 vCPUs (AMD EPYC).", "rev-vdW-DF2 single point on a slab in our DFT code, with a search for lower electronic states, 3 runs (84 to 94 atoms): 18 to 523 s each on 16 vCPUs (AMD EPYC, Intel Xeon).", "r²SCAN+rVV10 single point on a slab in our DFT code, with a search for lower electronic states, 2 runs (84 to 94 atoms): 126 to 198 s each on 16 vCPUs (AMD EPYC).", "optB88-vdW single point on a slab in our DFT code, with a search for lower electronic states, 2 runs (84 to 94 atoms): 29 to 62 s each on 16 vCPUs (AMD EPYC).", "RPBE single point on a slab in our DFT code, with a search for lower electronic states, 2 runs (84 to 94 atoms): 28 to 85 s each on 16 vCPUs (AMD EPYC).", "searches for saddles and their ends with a learned potential, and not DFT (94 atoms): 21 s on one shared H100.", "rev-vdW-DF2 force constants of an adsorbate by finite differences in our DFT code, 2 runs (94 atoms): 428 to 560 s each on 16 vCPUs (AMD EPYC)."]}